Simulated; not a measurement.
{"molecule": "SiH(NH2)3", "what": "The cross section and rate for the ionisation of triaminosilane by electrons, with its polarisability, in the gas", "formula": "H7N3Si", "ligands": {"NH2": "amido"}, "about": "Each species is calculated as one molecule in vacuum, in its lowest form found. Molecules are chosen to fill series, and some have never been made.", "series": ["The ions of MH(NH2)3, in the gas", "The ions of Si(NH2)3X, in the gas", "The ions of SiHX3, in the gas", "The ions of SiH₄₋ₙ(NH2)ₙ, in the gas", "The ions of SiH(NH2)ₙ, in the gas"], "method": {"structure": "The lowest form found of the neutral, a singlet, from starts that the learned potential OrbMol-v2 proposed. It was relaxed in ωB97X-D3(BJ), in PySCF.", "cross_section": "The binary-encounter-Bethe (BEB) model of Kim and Rudd (Phys. Rev. A 50, 3954), a formula with no fitted constant, on the binding and kinetic energies of Hartree–Fock orbitals from PySCF 2.15.1. Those are in def2-TZVP. The level with the largest share (100%) of the orbital that ωB97X-D3(BJ)'s ion lacks is moved to ωB97M-V's vertical ionisation energy, as is any that lies above that, and the others keep Hartree–Fock's energies, which are often too deep. The rates depend strongly on those levels, so they're rougher than the peak. It's the total over all the ions that a collision gives, but leaves out excitation followed by autoionisation. Orbitals of like energies are listed together. Atoms beyond Ne have that basis uncontracted, and SBKJC core potentials, after Huo and Kim (Chem. Phys. Lett. 319, 576). Ionisation from those cores is left out.", "on_G₀W₀'s_levels": "The same sum, on ωB97X-D3(BJ)'s orbitals in that basis, with their binding energies from PySCF's G₀W₀ (density-fitted, by analytic continuation), and with no level moved. Each estimates a band of the photoelectron spectrum, without spin–orbit coupling, though beyond about 20 eV a real band often breaks up into satellites. Levels that DFT puts deeper than 40 eV only keep DFT's energies, and are marked so. A level's make-up is Löwdin's, in the free atoms' orbitals.", "dipole_and_polarisability": "ωB97M-V without its VV10 term, in PySCF, with all electrons in x2c-TZVPPall and diffuse functions. The polarisability is the electronic part alone, from the dipole in small static fields."}, "checks_against_measurements": ["On 13 measured peak cross sections of main-group molecules (etchants, CO2 and halides of Si, Ga, Ge and Sn), BEB on Hartree–Fock's levels is off by a mean of 1.54 Å² (20.6%), and it misses the limits that were set beforehand (20% in values, 50% in their differences, and 85% of those with the right sign). Its mean signed error is -9.8%, and its largest is 3.71 Å². Its differences between related molecules are 38% off, and 10 of the 11 that are clearly not zero have the right sign. On those 13, BEB on G₀W₀'s levels is off by 22.7%, and misses the limits too. On 7 more (alcohols, oxides of nitrogen and C2H2), which are too few to judge, the two are off by 12.5% and 20.6%, or 16.1% and 19.5% with a rough value for SiMe4.", "The rates, and the cross sections away from the peak, aren't checked.", "On 240 measured photoelectron bands up to 20 eV, of 50 small closed-shell molecules with no metal (matched in order), G₀W₀ is off by a mean of 0.24 eV (1.6%) and at most 1.0 eV, which passes the limit of 3% that was set beforehand. On 58 measured first bands of closed shells, many with heavy atoms, G₀W₀ is off by a mean of 0.15 eV (1.3%) and at most 0.5 eV, which passes the limit of 3% that was set beforehand. Radicals' aren't checked.", "On 16 measured polarisabilities (of hydrides, halides, three metallocenes and OsO4), ωB97M-V is off by a mean of 0.31 Å³ (3.6%), which passes the limit of 6% that was set beforehand, as do its trends. It had no case like this one, so this counts as unchecked."], "vertical_ionisation_energy_eV": {"ωB97M-V": 9.36, "PBE0-D3(BJ)": 8.99, "r²SCAN-D4": 8.73, "B2GP-PLYP-D3(BJ)": 9.26, "CCSD(T)": 9.41}, "Hartree–Fock_orbitals_[binding_eV,kinetic_eV,electrons]": [[10.4, 42.6, 2, "moved to the ionisation energy"], [10.8, 38.1, 2], [11.6, 38.5, 2], [13.3, 23.6, 2], [15.0, 39.6, 2], [15.4, 39.3, 2], [17.2, 35.6, 2], [17.8, 33.2, 4], [19.3, 26.8, 2], [30.1, 50.0, 4], [31.2, 45.0, 2], [422.3, 601.8, 6]], "BEB_cross_section_Å²": {"10 eV": 0.0814, "12 eV": 0.505, "15 eV": 1.55, "20 eV": 3.75, "30 eV": 7.22, "50 eV": 10.2, "70 eV": 10.9, "100 eV": 10.7, "200 eV": 8.52, "500 eV": 5.02, "1000 eV": 3.04}, "its_peak": {"eV": 76, "Å²": 10.9}, "BEB_rate_coefficient_for_Maxwellian_electrons_m³_per_s": {"kT = 2 eV": {"value": 2.7e-16, "with_the_methods'_highest_and_lowest_ionisation_energies": [2.7e-16, 3.5e-16]}, "kT = 3 eV": {"value": 2.2e-15, "with_the_methods'_highest_and_lowest_ionisation_energies": [2.1e-15, 2.5e-15]}, "kT = 5 eV": {"value": 1.4e-14, "with_the_methods'_highest_and_lowest_ionisation_energies": [1.4e-14, 1.5e-14]}, "kT = 10 eV": {"value": 7.3e-14, "with_the_methods'_highest_and_lowest_ionisation_energies": [7.3e-14, 7.7e-14]}}, "on_G₀W₀'s_levels": {"G₀W₀_levels_[binding_eV,kinetic_eV,electrons,make-up]": [[9.5, 43.6, 2, "98% N 2p"], [9.9, 39.2, 2, "86% N 2p"], [10.7, 39.4, 2, "85% N 2p"], [12.6, 23.9, 2, "41% H 1s, 27% Si 3p"], [13.9, 40.4, 2, "73% N 2p"], [14.4, 40.2, 2, "73% N 2p"], [16.3, 36.4, 2, "66% N 2p, 31% H 1s"], [16.9, 33.7, 4, "65% N 2p, 29% H 1s"], [17.9, 26.7, 2, "58% N 2p, 23% Si 3s"], [26.3, 50.9, 4, "62% N 2s, 26% H 1s"], [27.1, 45.1, 2, "59% N 2s, 25% H 1s"], [391.1, 601.3, 6, "100% N 1s", "DFT's"]], "BEB_cross_section_Å²": {"10 eV": 0.0664, "12 eV": 0.695, "15 eV": 1.98, "20 eV": 4.53, "30 eV": 8.29, "50 eV": 11.4, "70 eV": 12.0, "100 eV": 11.7, "200 eV": 9.28, "500 eV": 5.43, "1000 eV": 3.29}, "its_peak": {"eV": 74, "Å²": 12.1}, "BEB_rate_coefficient_for_Maxwellian_electrons_m³_per_s": {"kT = 2 eV": 3.5e-16, "kT = 3 eV": 2.7e-15, "kT = 5 eV": 1.7e-14, "kT = 10 eV": 8.5e-14}, "agreement": "Its first level, at 9.51 eV, is 2% above ωB97M-V's vertical ionisation energy. Its peak is 10% above that on Hartree–Fock's levels, and its rate at kT = 3 eV is 24% above theirs."}, "in_ωB97M-V": {"dipole_moment_D": 1.04, "mean_polarisability_Å³": 8.01}, "atoms_in_ωB97X-D3(BJ)_Å": "Si 0.000 0.000 0.000; H -1.369 -0.584 -0.026; N -0.228 1.549 0.710; H 0.550 2.167 0.879; H -1.083 2.060 0.559; N 1.216 -0.728 0.964; H 1.199 -0.626 1.966; H 1.643 -1.593 0.676; N 0.563 -0.204 -1.611; H 1.491 0.081 -1.881; H -0.079 -0.163 -2.386", "run_times": ["ωB97X-D3(BJ) relaxations of a neutral species, with its vibrations, and its single points in four functionals and with spin–orbit coupling, and its ions at that structure, its Hartree–Fock orbitals and its dipole in small fields, in PySCF (11 atoms): 358 s on 4 vCPUs (AMD EPYC).", "ωB97X-D3(BJ) single points of a neutral and its cation, with the neutral's Hartree–Fock orbitals and G0W0 levels, in PySCF (11 atoms): 45 s on 4 vCPUs (AMD EPYC)."]}